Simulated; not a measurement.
{"material": "amorphous Si₀.₆Al₀.₄N₁.₂ on Ga₂AsSb", "family": "amorphous insulators on silicon, germanium and other cubic channels", "design": {"channel": "Ga2AsSb", "host": "Si", "guest": "Al", "share": 0.4, "nitrogen": 1}, "what": "one cell of amorphous Si₀.₆Al₀.₄N₁.₂", "formula": "Al24N72Si36", "method": "Quenched from the melt with the learned potential PET-MAD, which also gave the vibrations, and relaxed with its cell in r²SCAN (our DFT code). The gap with vibrations is from one snapshot, so its difference from the gap at rest is noisy. A gap is at Γ. It passes over one filled level for every 20 anions, and up to as many empty ones that are spread over fewer than ten atoms. The optical permittivity is from r²SCAN in VASP.", "check_against_measurements": {"summary": "This method failed its check, against internal photoemission from one group on 12 channels and photoemission from seven groups on silicon. Between channels, a change in the insulator's conduction edge over the channel's valence edge was 0.68 eV off (root mean square), where 0.5 was allowed and predicting no change gives 0.70. A change of insulator was 0.69 eV off for electrons, against 0.64, and 0.87 for holes, against 0.92. Without silica, both were about twice as far off as predicting no change. Against internal photoemission, the conduction edges of insulators other than silica lay 0.5 eV too low on silicon, on average, and 0.5 eV too high on germanium. Barriers for holes were 0.7 eV too high on average, and Al₂O₃'s and HfO₂'s on silicon 0.9 to 2.3 eV too high. Nine of the alloy channels weren't compared, SiGe among them. The channel's gap, which the barrier for electrons subtracts, is unchecked, as are the density, the permittivity and the bonds.", "properties": {}}, "caveats": ["By our own rule, a cell is partly crystallised if its cations' strongest Bragg peak is over half a perfect crystal's. Glassy ones have 0.15 to 0.4 of it, and some lie between.", "The hybrid's gaps of these glasses can miss those of real films by about 2 eV either way. Silica's is 9.9 eV against a measured 8.9 (Afanas'ev and Stesmans, 2000)."], "quench_ps": 13.8, "partly_crystallised": false, "density_g_cm3": 2.83, "optical_permittivity_zz": 3.979, "gap_ev": {"r2scan": 2.863, "hse06": 3.677, "dielectric_dependent_pbe0": 4.437, "dielectric_dependent_pbe0_with_vibrations": 4.489}, "cations": {"Al": {"anions_around": 4.125, "median_bond_angstrom": 1.892}, "Si": {"anions_around": 3.944, "median_bond_angstrom": 1.735}}, "largest_force_left_ev_angstrom": 0.04, "structure_from_learned_potential": {"lattice_angstrom": [[11.634, 0.0, 0.0], [0.0, 11.634, 0.0], [0.0, 0.0, 11.634]], "sites_fractional": [["Al", 0.0713, 0.9515, 0.339], ["Al", 0.0797, 0.7063, 0.083], ["Si", 0.5517, 0.0674, 0.3075], ["N", 0.4604, 0.7734, 0.7231], ["N", 0.8449, 0.1689, 0.1782], ["Al", 0.3043, 0.8454, 0.1507], ["Si", 0.7806, 0.2355, 0.5471], ["Al", 0.6474, 0.5515, 0.8606], ["Si", 0.8381, 0.3171, 0.1955], ["N", 0.1305, 0.9564, 0.7101], ["N", 0.207, 0.7181, 0.8935], ["Al", 0.4034, 0.4886, 0.4589], ["N", 0.5674, 0.4861, 0.4175], ["N", 0.7281, 0.3675, 0.1078], ["N", 0.8388, 0.5757, 0.1265], ["N", 0.6673, 0.2968, 0.4789], ["N", 0.2119, 0.3988, 0.1765], ["N", 0.7144, 0.6806, 0.9427], ["Si", 0.7368, 0.9409, 0.8714], ["Si", 0.1109, 0.3847, 0.7647], ["Al", 0.6706, 0.0282, 0.6448], ["N", 0.1592, 0.7549, 0.626], ["Si", 0.9754, 0.518, 0.1082], ["N", 0.6044, 0.5531, 0.1906], ["N", 0.0574, 0.5907, 0.2076], ["Al", 0.8428, 0.9941, 0.4602], ["Si", 0.4731, 0.8407, 0.3688], ["N", 0.9659, 0.3684, 0.1182], ["N", 0.7941, 0.9793, 0.0031], ["Si", 0.7355, 0.5688, 0.6583], ["N", 0.0477, 0.9635, 0.9654], ["Si", 0.4301, 0.047, 0.5394], ["N", 0.7745, 0.271, 0.6923], ["Al", 0.3294, 0.6594, 0.0004], ["Si", 0.4569, 0.6246, 0.696], ["Si", 0.8174, 0.1752, 0.7991], ["Si", 0.9178, 0.901, 0.9738], ["Si", 0.2655, 0.2635, 0.5675], ["N", 0.3744, 0.3373, 0.4981], ["N", 0.9288, 0.7723, 0.0407], ["Al", 0.9724, 0.2553, 0.9549], ["Al", 0.0662, 0.0397, 0.8296], ["N", 0.9104, 0.2854, 0.4901], ["N", 0.8502, 0.853, 0.8229], ["Si", 0.3274, 0.3809, 0.0908], ["Al", 0.2129, 0.8161, 0.7675], ["N", 0.0443, 0.2389, 0.2839], ["N", 0.1197, 0.1915, 0.058], ["N", 0.9379, 0.877, 0.5425], ["Si", 0.1213, 0.0334, 0.0735], ["Si", 0.8459, 0.3793, 0.7642], ["Si", 0.4573, 0.8412, 0.8572], ["N", 0.1633, 0.927, 0.4617], ["Al", 0.8376, 0.6834, 0.8324], ["Si", 0.0203, 0.209, 0.4259], ["Al", 0.4238, 0.4349, 0.9075], ["N", 0.7858, 0.8703, 0.3693], ["Al", 0.2678, 0.0467, 0.723], ["N", 0.7837, 0.5014, 0.538], ["N", 0.4412, 0.1013, 0.9732], ["Si", 0.3184, 0.028, 0.9474], ["N", 0.4893, 0.1239, 0.4225], ["N", 0.2339, 0.3389, 0.693], ["Al", 0.5288, 0.4527, 0.1008], ["N", 0.5127, 0.0219, 0.664], ["N", 0.441, 0.891, 0.5075], ["Si", 0.9057, 0.7994, 0.4056], ["N", 0.5734, 0.9296, 0.307], ["N", 0.7145, 0.0682, 0.7952], ["Al", 0.5135, 0.2816, 0.4552], ["Al", 0.2953, 0.484, 0.7078], ["N", 0.7893, 0.4173, 0.304], ["Si", 0.1998, 0.2453, 0.9346], ["Al", 0.2478, 0.8052, 0.4149], ["N", 0.1487, 0.5276, 0.7606], ["N", 0.2589, 0.9775, 0.0721], ["N", 0.1227, 0.2668, 0.5143], ["Si", 0.7997, 0.7061, 0.0741], ["N", 0.2363, 0.7054, 0.1278], ["N", 0.4008, 0.5458, 0.8058], ["N", 0.9191, 0.6555, 0.4157], ["N", 0.0387, 0.5744, 0.9852], ["Si", 0.0936, 0.8821, 0.5819], ["N", 0.3507, 0.5779, 0.587], ["N", 0.1793, 0.6568, 0.3928], ["N", 0.3389, 0.9308, 0.8329], ["N", 0.5902, 0.1193, 0.1821], ["N", 0.5871, 0.4262, 0.9386], ["N", 0.4559, 0.3118, 0.1332], ["Si", 0.9119, 0.5802, 0.5379], ["Si", 0.6938, 0.3257, 0.9729], ["N", 0.697, 0.7852, 0.1462], ["N", 0.0415, 0.5095, 0.5379], ["Si", 0.5273, 0.587, 0.3126], ["Si", 0.0149, 0.3654, 0.5615], ["Si", 0.1013, 0.3057, 0.1676], ["N", 0.6771, 0.8683, 0.6304], ["N", 0.8517, 0.6702, 0.6591], ["N", 0.3839, 0.5584, 0.3147], ["Si", 0.9655, 0.118, 0.2449], ["Si", 0.1267, 0.6016, 0.8775], ["N", 0.3181, 0.3241, 0.9524], ["N", 0.8221, 0.3027, 0.897], ["N", 0.0524, 0.0144, 0.1964], ["N", 0.5681, 0.7264, 0.3505], ["N", 0.0926, 0.3333, 0.8959], ["Si", 0.6724, 0.8209, 0.288], ["N", 0.9489, 0.1378, 0.8385], ["Si", 0.7037, 0.4294, 0.4308], ["Si", 0.7347, 0.4943, 0.1885], ["N", 0.6371, 0.1898, 0.9851], ["Al", 0.6029, 0.7845, 0.0155], ["Al", 0.7279, 0.096, 0.0952], ["N", 0.2184, 0.1136, 0.8652], ["N", 0.7897, 0.5119, 0.7915], ["Si", 0.5302, 0.8702, 0.6296], ["N", 0.3471, 0.8456, 0.2992], ["N", 0.9627, 0.0716, 0.3889], ["Al", 0.8275, 0.8278, 0.6529], ["N", 0.3874, 0.5138, 0.0485], ["Al", 0.2415, 0.5806, 0.2461], ["Al", 0.1745, 0.6157, 0.5513], ["Si", 0.044, 0.6674, 0.3311], ["N", 0.0141, 0.8095, 0.3067], ["N", 0.5919, 0.9094, 0.896], ["Al", 0.5676, 0.0789, 0.8786], ["N", 0.3142, 0.1216, 0.5925], ["N", 0.601, 0.5877, 0.7039], ["N", 0.979, 0.3687, 0.7047], ["N", 0.4468, 0.7663, 0.986], ["N", 0.7628, 0.0924, 0.542], ["Si", 0.5109, 0.1881, 0.0761]]}, "structure_after_r2scan": {"lattice_angstrom": [[11.41, -0.132, -0.079], [-0.132, 11.868, -0.351], [-0.079, -0.351, 11.571]], "sites_fractional": [["Al", 0.0691, 0.9495, 0.3331], ["Al", 0.0857, 0.7189, 0.0421], ["Si", 0.5491, 0.0608, 0.3048], ["N", 0.4633, 0.7715, 0.7218], ["N", 0.8427, 0.1741, 0.1836], ["Al", 0.3127, 0.8374, 0.1279], ["Si", 0.777, 0.2345, 0.5412], ["Al", 0.6521, 0.5461, 0.862], ["Si", 0.8394, 0.3203, 0.1975], ["N", 0.1219, 0.9637, 0.7059], ["N", 0.1289, 0.7399, 0.8832], ["Al", 0.4099, 0.4838, 0.4611], ["N", 0.574, 0.4973, 0.4246], ["N", 0.7298, 0.3721, 0.1091], ["N", 0.8456, 0.5809, 0.1311], ["N", 0.6656, 0.2974, 0.4702], ["N", 0.2187, 0.3974, 0.1808], ["N", 0.7106, 0.6813, 0.9402], ["Si", 0.7322, 0.9492, 0.8681], ["Si", 0.1186, 0.3791, 0.7732], ["Al", 0.6667, 0.0258, 0.6388], ["N", 0.154, 0.7608, 0.6247], ["Si", 0.9837, 0.5183, 0.1117], ["N", 0.6121, 0.5528, 0.1991], ["N", 0.0691, 0.5749, 0.2206], ["Al", 0.8449, 0.9933, 0.4611], ["Si", 0.4707, 0.8394, 0.358], ["N", 0.9691, 0.3658, 0.1194], ["N", 0.7895, 0.9808, 0.0052], ["Si", 0.7408, 0.566, 0.6649], ["N", 0.0427, 0.9686, 0.9608], ["Si", 0.4217, 0.0409, 0.5375], ["N", 0.7722, 0.2696, 0.6888], ["Al", 0.3548, 0.6385, 0.0002], ["Si", 0.4603, 0.6252, 0.7046], ["Si", 0.8146, 0.1796, 0.7951], ["Si", 0.9123, 0.9039, 0.9685], ["Si", 0.2703, 0.2644, 0.5723], ["N", 0.3786, 0.3347, 0.4992], ["N", 0.9221, 0.7683, 0.0164], ["Al", 0.9713, 0.2612, 0.9585], ["Al", 0.0594, 0.0444, 0.8295], ["N", 0.9101, 0.2851, 0.4902], ["N", 0.8449, 0.8638, 0.8194], ["Si", 0.3375, 0.3785, 0.0984], ["Al", 0.1845, 0.8277, 0.7712], ["N", 0.0505, 0.2368, 0.2868], ["N", 0.1256, 0.19, 0.0628], ["N", 0.9351, 0.8793, 0.5425], ["Si", 0.1208, 0.0346, 0.0741], ["Si", 0.848, 0.3797, 0.7641], ["Si", 0.4507, 0.8426, 0.8563], ["N", 0.1624, 0.9286, 0.4585], ["Al", 0.8465, 0.7023, 0.8439], ["Si", 0.0227, 0.2104, 0.4282], ["Al", 0.4257, 0.432, 0.9102], ["N", 0.7869, 0.8674, 0.3701], ["Al", 0.2641, 0.0475, 0.7216], ["N", 0.7906, 0.4992, 0.5421], ["N", 0.4386, 0.1003, 0.9735], ["Si", 0.3133, 0.0254, 0.947], ["N", 0.483, 0.113, 0.4233], ["N", 0.2473, 0.3388, 0.7031], ["Al", 0.5452, 0.4434, 0.1056], ["N", 0.5047, 0.0152, 0.6629], ["N", 0.4278, 0.8835, 0.5004], ["Si", 0.9056, 0.7968, 0.4054], ["N", 0.5749, 0.9276, 0.3034], ["N", 0.7096, 0.0711, 0.7929], ["Al", 0.5104, 0.2666, 0.4572], ["Al", 0.2963, 0.4873, 0.7138], ["N", 0.7956, 0.4211, 0.308], ["Si", 0.2038, 0.2422, 0.9404], ["Al", 0.2551, 0.8141, 0.4101], ["N", 0.1537, 0.5206, 0.7694], ["N", 0.2572, 0.974, 0.0697], ["N", 0.1259, 0.2721, 0.5194], ["Si", 0.798, 0.7014, 0.0723], ["N", 0.2385, 0.6962, 0.1017], ["N", 0.3995, 0.5606, 0.8276], ["N", 0.9253, 0.6582, 0.422], ["N", 0.0353, 0.5666, 0.9864], ["Si", 0.0923, 0.8833, 0.5766], ["N", 0.3528, 0.5721, 0.5963], ["N", 0.1884, 0.6669, 0.395], ["N", 0.3283, 0.9238, 0.8314], ["N", 0.5854, 0.1144, 0.1827], ["N", 0.5909, 0.4212, 0.935], ["N", 0.4643, 0.3111, 0.1426], ["Si", 0.9175, 0.5834, 0.5404], ["Si", 0.6951, 0.3249, 0.9719], ["N", 0.6982, 0.7844, 0.1439], ["N", 0.0472, 0.5125, 0.5414], ["Si", 0.53, 0.5872, 0.3191], ["Si", 0.0165, 0.3718, 0.5638], ["Si", 0.1051, 0.3042, 0.1727], ["N", 0.6729, 0.8688, 0.6235], ["N", 0.8535, 0.6738, 0.6672], ["N", 0.3845, 0.5532, 0.3202], ["Si", 0.9644, 0.1185, 0.2458], ["Si", 0.1005, 0.6031, 0.8683], ["N", 0.3267, 0.3197, 0.957], ["N", 0.8224, 0.3071, 0.8947], ["N", 0.0463, 0.0123, 0.1931], ["N", 0.5666, 0.7297, 0.3468], ["N", 0.0986, 0.3283, 0.901], ["Si", 0.672, 0.8198, 0.2859], ["N", 0.9447, 0.1412, 0.8398], ["Si", 0.7046, 0.4304, 0.432], ["Si", 0.7445, 0.4998, 0.1966], ["N", 0.6385, 0.1907, 0.9882], ["Al", 0.6062, 0.7933, 0.0109], ["Al", 0.7259, 0.0985, 0.0956], ["N", 0.218, 0.1115, 0.8667], ["N", 0.7947, 0.5096, 0.7922], ["Si", 0.5231, 0.8659, 0.625], ["N", 0.3447, 0.845, 0.2834], ["N", 0.9642, 0.073, 0.3894], ["Al", 0.8236, 0.8259, 0.651], ["N", 0.4026, 0.506, 0.0583], ["Al", 0.2395, 0.5714, 0.2455], ["Al", 0.1818, 0.6239, 0.5481], ["Si", 0.0502, 0.6692, 0.3318], ["N", 0.0117, 0.8046, 0.3023], ["N", 0.5869, 0.9136, 0.8947], ["Al", 0.5626, 0.0803, 0.8756], ["N", 0.3127, 0.1234, 0.5955], ["N", 0.6014, 0.5796, 0.7086], ["N", 0.9844, 0.3678, 0.7075], ["N", 0.4421, 0.7743, 0.9876], ["N", 0.7542, 0.0924, 0.5343], ["Si", 0.5114, 0.1876, 0.0798]]}, "run_times": ["r²SCAN and HSE06 on the channel's crystal in our DFT code (8 atoms): 91 s on 16 vCPUs (AMD EPYC).", "melt, quench and vibrations of the glass with PET-MAD, 6 runs (132 atoms): 2,128 to 2,859 s each on 4 vCPUs (AMD EPYC).", "r²SCAN relaxation of the glass in our DFT code, 6 runs (132 atoms): 145 to 733 s each on 16 vCPUs (AMD EPYC, Intel Xeon).", "levels of the glass in our DFT code, once with HSE06 and twice with dielectric-dependent PBE0, 6 runs (132 atoms): 149 to 618 s each on 16 vCPUs (AMD EPYC, Intel Xeon).", "melt and quench of the insulator on the channel with PET-MAD, 10 runs (294 atoms): 868 to 2,334 s each on 16 vCPUs (AMD EPYC, Intel Xeon).", "r²SCAN relaxation of the stack in our DFT code, 10 runs (294 atoms): 242 to 517 s each on 16 vCPUs (Intel Xeon)."]}